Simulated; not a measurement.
{"formula": "YCu2O4", "space_group": "I4_1/a", "property": "electronic permittivity and Born charges", "method": {"name": "HSE06 perturbation theory, with the ions held, on the structure from r²SCAN, in its magnetic order and averaged over that order's domains", "program": "dft", "known_error": "In our tests of HSE06 on 15 magnetic insulators, beside four in which it gave no value or didn't finish, the electronic permittivity was typically 6% from the measured one, and no crystal's mean error was much over 10%, except in two compounds of Eu, whose values were 20 and 51% too high."}, "notes": ["The indices and the reflectance, at normal incidence, hold well below the gap and above the vibrations, and the polarisability is by Clausius and Mossotti's relation. A single permittivity is a mean over directions, and the single index and the reflectance follow from the mean electronic permittivity. The principal indices are listed lowest first, and the birefringence is their spread.", "Tensors have x along a and y in the plane of a and b, and a Born tensor is that of the atom at its site's listed position, with a row for each direction of the field.", "The structure's stability wasn't tested in HSE06.", "The remaining notes are on the crystal's structure and ground state.", "r²SCAN can choose the wrong magnetic order, or give one to a crystal that really has none."], "caution": "Some of these results are doubtful; see the notes after them.", "structure": {"origin_choice": 2, "cell": {"a": 5.637, "c": 9.561}, "sites": [["Y", "4a", 0, 0.25, 0.125], ["Cu", "8d", 0, 0, 0.5], ["O", "16f", 0.1465, 0.0405, 0.3232]], "relaxed_in": "r²SCAN", "starting_structure": "a calculated one from the Alexandria database"}, "values": {"electronic_permittivity": 5.83, "refractive_index": 2.41, "principal_refractive_indices": [2.294, 2.294, 2.639], "birefringence": 0.345, "reflectance_below_the_gap": 0.172, "electronic_polarisability_Å3_per_formula_unit": 11.2, "electronic_permittivity_tensor": [[5.26, 0, 0], [0, 5.26, 0], [0, 0, 6.96]], "born_charges_e": [{"site": "Y", "mean": 4.02, "tensor": [[4.1, -0.11, 0], [0.11, 4.1, 0], [0, 0, 3.87]]}, {"site": "Cu", "mean": 1.88, "tensor": [[2.38, 0.48, -0.26], [0.38, 1.11, 0.3], [0.19, 0.12, 2.14]]}, {"site": "O", "mean": -1.94, "tensor": [[-1.67, -0.01, 0.36], [-0.01, -2.12, -0.22], [0.11, -0.08, -2.04]]}]}, "ground_state": {"method": "r²SCAN", "program": "dft", "energy_above_hull_meV_per_atom": 0, "magnetic_order": "antiferromagnetic"}, "notes_on_the_results": {"notes": ["Where the gap without exact exchange is narrow or closed, as it is here, HSE06's electronic permittivity can be far off.", "The remaining notes are on the crystal's structure and ground state.", "In its magnetic order, a distortion strains the crystal by up to 1.8% and shifts atoms by up to 0.05 Å, which is averaged out in the structure that is given.", "Without a U, the gap in r²SCAN of a compound with moments on an open d shell can be several times too narrow."]}, "run_times": {"this_property": ["HSE06 single point (14 atoms, 60 k-points, spin-polarised): 82 s on 16 vCPUs (Intel Xeon).", "HSE06 DFPT permittivity and Born charges with their ground state (14 atoms, 60 k-points, spin-polarised): 25 min on 32 vCPUs (AMD EPYC).", "Together these used 14 vCPU-hours."]}}